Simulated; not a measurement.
{"formula": "NdB3O6", "space_group": "C2/c", "property": "point defect", "of": {"defect": "Si on B's site", "site": ["B", "8f", 0.2254, 0.433, 0.0839]}, "method": {"name": "r²SCAN supercell at one k-point, searched from several starting structures in PBEsol, corrected for its size, and set against HSE06's band edges", "program": "VASP 6.6.1, with our DFT code for the band edges and the permittivity, and pydefect 0.10.1 for the correction"}, "notes": ["Charges from +1 to −1 were calculated, in a supercell of 80 atoms whose images lie 9.8 Å apart. There, at one mean-value k-point, away from Γ, VASP relaxed twelve defect structures with PBEsol, and then, with r²SCAN, the best at each charge that the defect held. A relaxation stops, often at its first step in the second functional, once it is predicted to gain under 4 meV more in the first or 8 meV in the second, and that gain is counted. One that runs out of steps may have up to 50 meV left. The size correction (after Kumagai and Oba) uses a static permittivity of 7.7 to 8.6 by axis. Of two sites it is on the one that is lowest at a charge of +1, by 0.61 eV in PBEsol. Its other charges were started only there, and on another site its levels may differ.", "Aligned by the mean electrostatic potential, HSE06's valence-band top lies 0.86 eV below r²SCAN's, and its conduction-band bottom 0.28 eV above r²SCAN's, whose gap is 6.24 eV with the supercell's settings. The 4f electrons of Nd are held in the core, so any band edge, level or trapping that they would bring is left out. Unless it is said below, a deep level stays put while those edges move, so its depth changes by that edge's shift.", "The remaining notes are on the crystal's structure and ground state.", "A real form can lie above another if it is made at high pressure or temperature. DFT can also misrank two forms, as r²SCAN puts rutile above anatase, and hcp Co above bcc.", "Nd is calculated as trivalent, with its 4f electrons held in the core, so their moment and levels are left out. Its PAW file is pslibrary's, regenerated with an added f projector that was set by agreement with VASP.", "The gap in r²SCAN is usually too narrow, but the 4f levels that are left out, above all Pr's and Tb's, can really lie inside a wide gap, and make the real one narrower still."], "caution": "Some of these results are doubtful; see the notes after them.", "structure": {"cell": {"a": 9.8, "b": 8.102, "c": 6.37, "beta": 126.56}, "sites": [["Nd", "4e", 0, 0.1984, 0.25], ["B", "4e", 0, 0.7791, 0.25], ["B", "8f", 0.2254, 0.433, 0.0839], ["O", "8f", 0.1022, 0.3123, 0.9926], ["O", "8f", 0.1056, 0.1118, 0.712], ["O", "8f", 0.2006, 0.4121, 0.5009]], "relaxed_in": "r²SCAN", "starting_structure": "a measured one from the Crystallography Open Database"}, "values": {"host_band_gap_eV": 7.38, "stable_charges": [1, -1], "transition_levels": [{"charges": "+1/-1", "above_valence_band_eV": 4.7, "below_conduction_band_eV": 2.68}], "formation_energy_with_fermi_level_at_valence_band_top_eV": {"+1": -2.97, "0": 2.47, "-1": 6.43}, "formation_energy_with_fermi_level_in_mid_gap_eV": 0.72, "growth_for_these_energies": {"favours_the_defect": "most", "chemical_potentials_from_elements_at_0_K_eV": {"Si": -0.7, "B": -0.18}, "in_equilibrium_with": ["solid B₆O from the Materials Project", "solid SiO₂ from the Materials Project", "solid NdSiBO₅ from the Materials Project"]}}, "ground_state": {"method": "r²SCAN", "program": "our DFT code", "energy_above_hull_meV_per_atom": 11, "magnetic_order_without_4f_moments": "none"}, "notes_on_the_results": {"notes": ["The level (+1/−1) takes more than one electron at once (negative U), and there the charge 0 lies 0.74 eV higher.", "At a charge of +1, it has 4 O at 1.57 to 1.68 Å, where B had 3 O at 1.33 to 1.41 Å, and lies 0.5 Å off the site. At a charge of −1, it has 3 O at 1.62 to 1.68 Å, where B had 3 O at 1.33 to 1.41 Å, and lies 0.8 Å off the site.", "O₂ is taken as no richer than at 1000 K and 1 bar, and all else is at 0 K. With the Fermi level less than 2.97 eV above the valence-band top, or less than 0.96 eV below the conduction-band bottom, its energy is below zero, so it would form until it had pushed the Fermi level back. The supercell's shape and volume were held, and the strain around this Si reaches its images, so the formation energies may be too high or too low.", "Only the nearest neighbours are listed, so longer bonds may be left out. HSE06 often makes so wide a gap too narrow, by a few tenths of an eV or, in the widest, by over 2 eV, so levels may lie further from one edge or both than is given, and one just inside the true gap may be missed. The edges' error also passes into the formation energies of charged states, and of those with a shallow or localised carrier.", "The remaining notes are on the crystal's structure and ground state.", "The crystal lies 11 meV per atom above another structure of this formula, one from the Materials Project in space group Pnma."], "on_the_method": {"known_error": "Twenty donors' levels were 0.15 eV from measured ones on average, but the seven deeper than 0.1 eV were 0.4 off and the worst 1.4; formation energies were 0.5 eV off for Schottky and Frenkel pairs, nearly all in halides, and a like calculation of neutral oxygen vacancies was 0.8 eV off."}}, "run_times": {"this_property": ["Our DFT code, r²SCAN single point (20 atoms, 48 k-points): 6 s on 4 vCPUs (AMD EPYC).", "Our DFT code, HSE06 single point with band energies (20 atoms, 3×3×3 k-mesh, bands at 5 k-points): 58 s on 16 vCPUs (AMD EPYC).", "Our DFT code, r²SCAN single point with band energies (20 atoms, 100 k-points, bands at 4 k-points): 16 s on 4 vCPUs (AMD EPYC).", "Our DFT code, r²SCAN DFPT Γ-point phonons, permittivity and Born charges with their ground state (20 atoms, 48 k-points): 4.6 min on 16 vCPUs (AMD EPYC).", "pydefect, finite-size charge corrections, 11 runs: 2 to 3 s each on 4 vCPUs (Intel Xeon), summing to 25 s.", "Its runs, timed or not, include those on the perfect crystal, and any on an element, but not those behind its hull of competing phases."]}}